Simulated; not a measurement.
{"formula": "LaMgIn2", "space_group": "Cmcm", "property": "electric field gradients and quadrupole couplings", "method": {"name": "r²SCAN", "program": "dft", "known_error": "In our tests on 74 crystals, 83 quadrupole couplings of various elements lay typically 10% from the measured ones, and within 25% four times in five, though small ones can be far off."}, "notes": ["The gradients are for atoms at rest. Vzz is the tensor's principal value of largest size. A coupling is the size of eQVzz/h, for the isotope's tabulated quadrupole moment Q (Stone, IAEA, INDC(NDS)-0833, 2021).", "Spin–orbit coupling is left out, which can move the gradients at and beside In. In our tests it moved some heavy elements' by next to nothing, and Bi's in Bi₂Se₃ by over half."], "caution": "Some of these results are doubtful; see the notes after them.", "structure": {"cell": {"a": 4.926, "b": 11.875, "c": 7.381}, "sites": [["La", "4c", 0, 0.0903, 0.25], ["Mg", "4c", 0, 0.8001, 0.25], ["In", "8f", 0, 0.3815, 0.0518]], "relaxed_in": "r²SCAN", "starting_structure": "a calculated one from the Alexandria database"}, "values": {"sites": {"La": {"Vzz_1e21_V_per_m2": 6.78, "asymmetry": 0.77, "isotope": "139La", "quadrupole_coupling_size_MHz": 33.8, "highest_NQR_line_MHz": 6.79}, "Mg": {"Vzz_1e21_V_per_m2": -0.24, "asymmetry": 0.86, "isotope": "25Mg", "quadrupole_coupling_size_MHz": 1.15, "highest_NQR_line_MHz": 0.31}, "In": {"Vzz_1e21_V_per_m2": 5.48, "asymmetry": 0.43, "Vzz_axis": "along b", "isotope": "115In", "quadrupole_coupling_size_MHz": 102, "highest_NQR_line_MHz": 16.8}}}, "ground_state": {"method": "r²SCAN", "program": "dft", "energy_above_hull_meV_per_atom": 30, "magnetic_order": "none"}, "notes_on_the_results": {"notes": ["By Löwdin's projections, In's p orbital along the axis of Vzz holds 0.78 electrons, and the two across it 0.89 each on average. These counts move charge from anions to cations, so they compare only between sites with like neighbours, and to about 0.03 electron. In our tests an imbalance of under 0.2 electron followed the gradient poorly.", "At La and Mg, a coarser mesh of k-points may change the gradient by up to a quarter, or by 0.04 × 10²¹ V/m² where it is small.", "Where the asymmetry is near 1, Vzz's sign and axis say little."]}, "run_times": {"this_property": ["r²SCAN single point with electric field gradients, 2 runs (8 atoms): 12 s (960 k-points) and 25 s (1,920 k-points) on 16 vCPUs (AMD EPYC).", "r²SCAN single point (8 atoms, 480 k-points): 32 s on 4 vCPUs (AMD EPYC).", "Together these used 12 vCPU-minutes."]}}